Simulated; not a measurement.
{"material": "amorphous SiO₂/largely crystalline HfO₂ with an oxide layer of 75% Po and 25% La", "family": "dipole layers between amorphous silica and largely crystalline hafnia", "design": {"dopant": "La", "codopant": "Po", "share": 75}, "added_cations_1e14_per_cm2": {"La": 1.81, "Po": 5.44}, "method": "Learned potentials made this structure. NEP89 quenched the two films, and PET-MAD relaxed them, and then, with every mass set to 25 u, melted the middle of the stack at 5000 K, held it at 3200 K for 4.5 ps, cooled it to 1400 K in 9 ps and then to 100 K, and relaxed it. r²SCAN at 500 eV (PAW, Γ point, dipole correction) then relaxed it for up to 12 steps, towards 0.12 eV/Å. Atoms tagged 0 stayed where the potentials put them, and those tagged 2 moved as one body. The undoped stacks' and crystalline oxides' values were calculated beforehand in the DFT code, with the same PAW files. A threshold shift is the vacuum step of a blank, which is the same stack with a layer of HfO₂, less this stack's.", "check_against_measurements": "This method missed its check: for six elements, differences between mean shifts were 0.32 V off, where 0.25 was allowed and predicting no change gives 0.44. That supports a large change's direction, and not its size. The other quantities are unchecked. No measured shift was compared for Po.", "limits": "There is no silicon channel, gate metal or fixed charge, and the layer was put at the interface by hand. The potentials have no explicit long-range electrostatics. PET-MAD's energies favour large dipoles more than r²SCAN's do, so it probably exaggerates differences between layers. The slab's free faces can set its gap. The melt's height is fixed by an assumed volume for each oxide, which the added thickness mostly repeats.", "note": "This is one small glass. Its step scatters from glass to glass by 0.6 to 1.2 V, depending on the layer, so only the mean of many is a prediction. A state's shares are as the DFT code divides it among the atoms, and another division would give other shares.", "zero_of_the_shifts": "The blank only adds HfO₂ to HfO₂, which should shift nothing, yet its vacuum step lies 0.26 ± 0.05 V from that of the stack with no layer, for an unknown cause. So the zero of these shifts is unsure by about that much, and those from the blank were mostly more negative than the measured ones.", "threshold_shift_of_all_cells_V": {"mean": -0.697, "standard_error": 0.066, "cells": 127, "mean_from_the_stack_with_no_layer": -0.438}, "r2SCAN": {"vacuum_step_hafnia_less_silica_eV": -0.822, "slab_gap_eV": 2.599, "highest_filled_state_shares": {"Si": 0.0, "O": 0.94, "Hf": 0.06, "Po": 0.0, "La": 0.0}, "lowest_empty_state_shares": {"Si": 0.02, "O": 0.48, "Hf": 0.0, "Po": 0.5, "La": 0.0}, "threshold_shift_V": -0.658, "largest_force_left_eV_per_angstrom": 0.102, "dopants": {"La": {"effective_coordination_number": 5.31, "oxygen_bond_angstrom": 2.41, "share_of_its_oxygens_on_Si": 0.64, "share_of_its_oxygens_on_Hf": 0.27}, "Po": {"effective_coordination_number": 3.88, "oxygen_bond_angstrom": 2.089, "share_of_its_oxygens_on_Si": 0.55, "share_of_its_oxygens_on_Hf": 0.36}}, "Si_O_Si_bridges": 38, "oxygens_on_one_Si": 20, "O_O_bonds": 0}, "structure_from_the_learned_potentials": {"cell_angstrom": [10.5, 10.5, 30.0], "elements": "Si O Si O O O O O O Si O O Si O O O Si O O O Si O O O Si O O O O O Si O Si Si Si Si Si Si O O O O O Si Si O O O Si O O Si O Si Si O O Si O Si O O O O Si O O O O O Si O O Hf O O O O O O O O Hf Hf O Hf O O Hf O O O O O O O O O Hf Hf Hf Hf Hf Hf Hf O Hf O O O O O Hf Hf Hf Hf O O O Hf O O O Hf O O O Hf O O O O O Hf Hf O O O O Hf O Hf O O Po O Po La O O O O La O O O Po Po O Po O O Po O O O O", "tags": "00101001100001000111111100000101000011100011011011010110011001000110111021122122111211212121211222121211122111121121221122221122221212211212122111111111111111111111111", "positions_angstrom": [[4.132, 8.754, 6.088], [2.688, 8.373, 5.386], [3.316, 6.81, 13.858], [7.721, 10.191, 6.449], [0.672, 9.386, 10.336], [3.812, 10.216, 6.696], [1.936, 1.716, 6.207], [6.898, 2.504, 10.782], [4.295, 2.708, 10.433], [5.612, 3.394, 6.8], [0.353, 2.418, 8.296], [10.269, 0.332, 6.802], [8.254, 7.881, 8.624], [9.529, 2.988, 10.456], [8.756, 3.938, 8.059], [3.432, 5.638, 8.506], [9.342, 2.672, 8.89], [2.849, 0.014, 18.921], [1.769, 9.091, 12.396], [5.965, 4.976, 10.415], [2.237, 9.361, 10.836], [4.115, 8.198, 13.436], [5.608, 2.662, 15.376], [1.533, 6.184, 10.19], [0.407, 1.832, 6.758], [3.043, 1.366, 8.476], [9.001, 9.326, 8.606], [4.945, 4.82, 6.377], [0.233, 7.231, 5.708], [9.547, 9.874, 12.563], [9.237, 6.753, 6.146], [3.124, 8.189, 10.035], [8.638, 3.799, 6.432], [2.546, 6.866, 9.131], [3.883, 5.871, 6.951], [1.753, 7.31, 6.234], [0.167, 8.963, 11.899], [1.169, 3.384, 16.345], [7.591, 9.899, 10.626], [9.83, 2.774, 5.931], [2.514, 5.866, 6.056], [5.71, 3.415, 8.404], [4.239, 0.964, 16.859], [3.824, 10.128, 17.673], [7.04, 8.724, 6.23], [10.247, 3.112, 15.612], [3.056, 0.267, 10.839], [8.46, 1.379, 8.412], [5.778, 3.364, 10.042], [8.869, 3.166, 12.991], [4.424, 7.41, 6.976], [1.024, 6.144, 11.739], [5.634, 8.903, 5.426], [7.106, 6.003, 10.917], [9.387, 4.005, 11.737], [9.16, 6.843, 7.769], [8.917, 5.226, 5.718], [3.886, 1.261, 9.834], [7.721, 7.13, 9.927], [3.354, 1.25, 6.908], [6.888, 8.104, 7.752], [0.315, 4.723, 11.995], [7.098, 3.296, 6.135], [4.581, 2.198, 6.396], [8.854, 0.055, 7.562], [3.202, 8.943, 16.829], [7.429, 6.057, 14.854], [1.863, 7.658, 7.853], [8.343, 5.215, 11.508], [5.239, 0.39, 9.539], [7.884, 6.578, 16.433], [8.114, 7.74, 5.483], [9.162, 1.492, 24.56], [6.927, 1.554, 19.137], [5.421, 8.439, 20.698], [6.353, 1.489, 24.61], [9.163, 4.994, 24.557], [5.158, 9.677, 18.527], [1.423, 3.241, 22.798], [3.918, 8.49, 24.561], [2.927, 8.425, 20.952], [2.802, 5.021, 20.832], [4.154, 3.094, 16.878], [10.457, 10.239, 24.186], [7.999, 4.862, 20.929], [4.26, 3.168, 20.397], [3.913, 1.497, 24.555], [0.076, 1.428, 20.842], [7.791, 1.491, 23.087], [5.315, 1.322, 20.397], [3.954, 6.74, 22.601], [0.384, 6.708, 18.906], [9.169, 8.492, 24.56], [0.34, 9.755, 15.896], [1.221, 1.866, 17.176], [3.91, 4.994, 24.561], [6.352, 4.99, 24.611], [3.948, 3.248, 22.601], [6.926, 4.942, 19.18], [5.207, 6.741, 24.186], [6.846, 8.395, 19.222], [2.542, 4.992, 23.085], [9.454, 3.279, 20.564], [9.605, 6.91, 20.498], [4.133, 6.718, 20.462], [6.673, 3.241, 22.797], [10.46, 6.741, 24.182], [3.015, 3.107, 18.769], [8.031, 8.519, 20.968], [8.019, 1.531, 20.922], [0.042, 8.653, 20.627], [9.199, 3.24, 22.603], [1.43, 5.054, 19.21], [1.463, 1.553, 19.368], [7.79, 4.991, 23.086], [4.122, 10.048, 20.543], [9.202, 10.239, 22.602], [1.104, 4.992, 24.608], [2.656, 6.769, 15.339], [9.402, 10.217, 20.488], [1.103, 1.49, 24.614], [6.36, 8.492, 24.612], [6.677, 10.24, 22.794], [5.203, 3.241, 24.184], [0.434, 3.272, 19.18], [4.699, 4.934, 16.853], [6.678, 6.742, 22.8], [5.21, 10.239, 24.185], [1.426, 10.241, 22.798], [3.953, 10.238, 22.603], [0.046, 5.074, 20.789], [9.203, 6.742, 22.6], [8.153, 3.186, 18.97], [2.546, 8.492, 23.086], [2.539, 1.492, 23.087], [2.816, 1.542, 20.964], [5.323, 4.927, 20.569], [1.429, 6.743, 22.792], [6.115, 0.037, 12.648], [10.453, 3.24, 24.187], [7.852, 10.177, 19.042], [7.795, 8.491, 23.088], [1.11, 8.49, 24.609], [3.033, 6.551, 18.574], [6.113, 0.703, 15.428], [10.485, 0.168, 18.65], [5.699, 9.435, 10.913], [8.02, 3.648, 15.15], [4.756, 5.928, 14.067], [2.302, 6.252, 12.74], [10.426, 7.34, 11.975], [5.546, 6.708, 18.846], [0.925, 7.641, 16.824], [8.08, 6.766, 19.146], [7.816, 1.211, 14.376], [9.416, 6.924, 16.279], [9.973, 0.78, 16.712], [6.098, 7.467, 13.954], [7.552, 5.146, 17.167], [8.018, 0.954, 12.116], [7.196, 1.271, 17.033], [2.621, 3.268, 15.643], [4.378, 6.894, 16.996], [6.912, 7.831, 16.857], [5.615, 3.178, 18.685], [6.414, 7.059, 11.982], [1.198, 4.768, 17.17]]}, "structure_after_r2SCAN": {"cell_angstrom": [10.5, 10.5, 30.0], "elements": "Si O Si O O O O O O Si O O Si O O O Si O O O Si O O O Si O O O O O Si O Si Si Si Si Si Si O O O O O Si Si O O O Si O O Si O Si Si O O Si O Si O O O O Si O O O O O Si O O Hf O O O O O O O O Hf Hf O Hf O O Hf O O O O O O O O O Hf Hf Hf Hf Hf Hf Hf O Hf O O O O O Hf Hf Hf Hf O O O Hf O O O Hf O O O Hf O O O O O Hf Hf O O O O Hf O Hf O O Po O Po La O O O O La O O O Po Po O Po O O Po O O O O", "tags": "00101001100001000111111100000101000011100011011011010110011001000110111021122122111211212121211222121211122111121121221122221122221212211212122111111111111111111111111", "positions_angstrom": [[4.132, 8.754, 6.088], [2.688, 8.373, 5.386], [3.348, 6.495, 13.885], [7.721, 10.191, 6.449], [0.674, 9.293, 10.356], [3.812, 10.216, 6.696], [1.936, 1.716, 6.207], [6.923, 2.423, 10.759], [4.33, 2.638, 10.437], [5.612, 3.394, 6.8], [0.353, 2.418, 8.296], [10.269, 0.332, 6.802], [8.254, 7.881, 8.624], [9.544, 2.94, 10.454], [8.756, 3.938, 8.059], [3.432, 5.638, 8.506], [9.342, 2.672, 8.89], [2.862, -0.557, 18.825], [1.826, 9.053, 12.398], [5.99, 4.905, 10.424], [2.242, 9.325, 10.829], [4.167, 7.928, 13.73], [5.58, 2.151, 15.312], [1.497, 6.174, 10.157], [0.407, 1.832, 6.758], [3.043, 1.366, 8.476], [9.001, 9.326, 8.606], [4.945, 4.82, 6.377], [0.233, 7.231, 5.708], [9.584, 9.818, 12.55], [9.237, 6.753, 6.146], [3.142, 8.161, 10.034], [8.638, 3.799, 6.432], [2.546, 6.866, 9.131], [3.883, 5.871, 6.951], [1.753, 7.31, 6.234], [0.217, 8.888, 11.936], [1.126, 2.741, 16.29], [7.591, 9.705, 10.666], [9.83, 2.774, 5.931], [2.514, 5.866, 6.056], [5.71, 3.415, 8.404], [4.262, 0.348, 16.729], [3.848, 9.536, 17.595], [7.04, 8.724, 6.23], [10.206, 2.457, 15.555], [3.049, 0.228, 10.817], [8.46, 1.379, 8.412], [5.802, 3.303, 10.038], [8.874, 3.022, 12.954], [4.424, 7.41, 6.976], [1.052, 6.066, 11.723], [5.634, 8.903, 5.426], [7.134, 5.935, 10.901], [9.401, 3.931, 11.75], [9.16, 6.843, 7.769], [8.917, 5.226, 5.718], [3.907, 1.204, 9.822], [7.721, 7.062, 9.895], [3.354, 1.25, 6.908], [6.888, 8.104, 7.752], [0.335, 4.646, 12.001], [7.098, 3.296, 6.135], [4.581, 2.198, 6.396], [8.854, 0.055, 7.562], [3.234, 8.32, 16.796], [7.438, 5.569, 14.763], [1.863, 7.658, 7.853], [8.376, 5.146, 11.494], [5.244, 0.305, 9.53], [7.821, 6.043, 16.367], [8.114, 7.74, 5.483], [9.102, 0.849, 24.494], [6.878, 0.903, 19.06], [5.366, 7.826, 20.646], [6.293, 0.846, 24.544], [9.103, 4.351, 24.491], [5.176, 9.123, 18.474], [1.363, 2.597, 22.732], [3.858, 7.847, 24.495], [2.874, 7.798, 20.853], [2.754, 4.381, 20.776], [4.114, 2.489, 16.853], [10.397, 9.596, 24.12], [7.946, 4.237, 20.845], [4.209, 2.535, 20.349], [3.853, 0.854, 24.49], [0.025, 0.777, 20.773], [7.731, 0.848, 23.021], [5.277, 0.7, 20.336], [3.894, 6.096, 22.535], [0.312, 6.052, 18.844], [9.109, 7.849, 24.494], [0.315, 9.138, 15.808], [1.19, 1.227, 17.12], [3.85, 4.351, 24.495], [6.292, 4.347, 24.545], [3.888, 2.604, 22.535], [6.875, 4.312, 19.113], [5.147, 6.098, 24.12], [6.792, 7.789, 19.191], [2.482, 4.349, 23.019], [9.394, 2.629, 20.499], [9.537, 6.256, 20.436], [4.061, 6.094, 20.411], [6.613, 2.598, 22.731], [10.4, 6.098, 24.116], [2.966, 2.501, 18.709], [7.974, 7.892, 20.895], [7.961, 0.889, 20.832], [-0.014, 7.994, 20.588], [9.139, 2.596, 22.537], [1.366, 4.404, 19.16], [1.418, 0.915, 19.308], [7.73, 4.348, 23.02], [4.073, 9.43, 20.491], [9.142, 9.596, 22.536], [1.044, 4.348, 24.542], [2.6, 6.213, 15.287], [9.371, 9.566, 20.428], [1.043, 0.847, 24.548], [6.3, 7.849, 24.546], [6.617, 9.597, 22.728], [5.143, 2.598, 24.118], [0.373, 2.617, 19.119], [4.694, 4.316, 16.747], [6.618, 6.099, 22.734], [5.15, 9.596, 24.119], [1.366, 9.598, 22.732], [3.893, 9.594, 22.537], [-0.01, 4.422, 20.728], [9.143, 6.099, 22.534], [8.094, 2.554, 18.886], [2.486, 7.849, 23.02], [2.479, 0.848, 23.021], [2.769, 0.907, 20.894], [5.275, 4.292, 20.472], [1.369, 6.1, 22.726], [6.021, 0.007, 12.557], [10.393, 2.596, 24.121], [7.846, 9.544, 18.936], [7.735, 7.848, 23.022], [1.05, 7.846, 24.543], [2.968, 5.886, 18.528], [6.093, 0.235, 15.29], [10.495, -0.519, 18.575], [5.692, 9.362, 10.902], [8.018, 3.16, 15.167], [4.779, 5.571, 13.983], [2.397, 6.142, 12.629], [10.484, 7.268, 12.056], [5.482, 6.114, 18.784], [0.909, 7.06, 16.833], [8.002, 6.147, 19.07], [7.801, 0.853, 14.235], [9.326, 6.505, 16.296], [9.968, 0.128, 16.674], [6.141, 7.069, 13.996], [7.516, 4.595, 17.078], [8.034, 0.845, 12.075], [7.194, 0.658, 16.904], [2.587, 2.646, 15.606], [4.327, 6.252, 16.972], [6.739, 7.231, 16.712], [5.564, 2.531, 18.598], [6.434, 6.95, 11.988], [1.123, 4.127, 17.114]]}, "run_times": ["melt and quench of 2 cells with the learned potential PET-MAD, 64 runs (167 atoms): 2,121 to 5,614 s each on 4 vCPUs (AMD EPYC, Intel Xeon).", "r²SCAN relaxation, 128 runs (167 atoms): 525 to 2,650 s each on 16 vCPUs (AMD EPYC, Intel Xeon).", "HSE06 single point, 4 runs (167 atoms): 605 to 1,013 s each on 16 vCPUs (AMD EPYC)."]}